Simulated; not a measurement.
{"formula": "HgAl2Se4", "space_group": "I-4", "property": "Seebeck coefficient against doping and temperature", "of": {"carriers": "holes"}, "method": {"name": "Boltzmann equation at a constant relaxation time, on HSE06's bands with spin–orbit coupling, as our own script fitted them to its levels and r²SCAN's", "program": "The DFT code and BoltzTraP2 26.3.1", "known_error": "In our only tests with gaps over 1 eV in r²SCAN, on three oxides and TiCoSb, whose gaps reach 2.2 eV, it fell short of all 14 measured coefficients, typically by a third."}, "notes": ["BoltzTraP2 interpolated the bands from 248 k-points that symmetry leaves distinct, and misses further points near the edges by about 1 meV.", "Each mass is that of one parabolic band with as many holes and the same conductivity or Seebeck coefficient.", "The values without an axis are for grains of all orientations side by side.", "While one sign of carrier conducts, the coefficient depends on how the relaxation time changes with energy, and not on its length. The second set of values has scattering in proportion to the density of states, which in doped crystals missed measurements by more, nearly always falling short, and sometimes had the wrong sign.", "Doping only moves the Fermi level in the static crystal's bands, which is crude at 10²¹ per cm³. Phonon drag and polarons are left out, and whether the crystal can be so doped or so heated isn't calculated.", "The remaining notes are on the crystal's structure and ground state.", "The gap in r²SCAN is typically 20 to 30% too narrow, by our tests.", "With spin–orbit coupling a gap in r²SCAN is usually too narrow, so it needn't be nearer the real one than the gap without."], "caution": "Some of these results are doubtful; see the notes after them.", "structure": {"cell": {"a": 5.811, "c": 10.819}, "sites": [["Hg", "2a", 0, 0, 0], ["Al", "2b", 0, 0, 0.5], ["Al", "2c", 0, 0.5, 0.25], ["Se", "8g", 0.2279, 0.2307, 0.6377]], "relaxed_in": "r²SCAN", "starting_structure": "a measured one from the Crystallography Open Database"}, "values": {"net_doping_per_cm3": [1e+18, 1e+19, 1e+20, 1e+21], "seebeck_coefficient_microvolt_per_K": {"300 K": [574, 384, 228, 107], "600 K": [734, 536, 343, 167], "900 K": [789, 590, 393, 202]}, "seebeck_coefficient_with_scattering_by_density_of_states_microvolt_per_K": {"300 K": [392, 204, 73, 33], "600 K": [573, 376, 194, 75], "900 K": [672, 474, 281, 123]}, "seebeck_coefficient_by_axis_microvolt_per_K": {"a": {"300 K": [565, 376, 224, 105], "600 K": [729, 531, 338, 164], "900 K": [785, 587, 390, 199]}, "c": {"300 K": [594, 402, 236, 112], "600 K": [744, 546, 352, 174], "900 K": [796, 597, 400, 208]}}, "conductivity_over_relaxation_time_1e18_per_ohm_m_s": {"300 K": [0.023, 0.22, 2.0, 17], "600 K": [0.017, 0.17, 1.6, 14], "900 K": [0.013, 0.13, 1.3, 12]}, "conductivity_over_relaxation_time_by_axis_1e18_per_ohm_m_s": {"a": {"300 K": [0.024, 0.23, 2.0, 17], "600 K": [0.016, 0.16, 1.6, 14], "900 K": [0.012, 0.12, 1.2, 11]}, "c": {"300 K": [0.021, 0.21, 2.0, 18], "600 K": [0.017, 0.17, 1.7, 15], "900 K": [0.014, 0.14, 1.4, 13]}}, "fermi_level_below_the_valence_band_top_eV": {"300 K": [-0.09, -0.03, 0.04, 0.15], "600 K": [-0.27, -0.15, -0.03, 0.11], "900 K": [-0.49, -0.31, -0.13, 0.06]}, "conductivity_mass_in_electron_masses": {"300 K": [1.2, 1.3, 1.4, 1.6], "600 K": [1.7, 1.7, 1.7, 2.0], "900 K": [2.2, 2.2, 2.2, 2.4]}, "seebeck_mass_in_electron_masses": {"300 K": [1.9, 2.0, 2.6, 3.9], "600 K": [3.2, 3.2, 3.3, 3.6], "900 K": [3.3, 3.3, 3.3, 3.3]}, "highest_power_factor_over_relaxation_time_1e10_W_per_m_K2_s": {"300 K": 20, "600 K": 40, "900 K": 47}, "doping_at_that_power_factor_per_cm3": {"300 K": 1e+21, "600 K": 1e+21, "900 K": 1e+21}, "seebeck_coefficient_at_that_power_factor_microvolt_per_K": {"300 K": 107, "600 K": 167, "900 K": 202}, "gap_of_these_bands_eV": 2.28}, "ground_state": {"method": "r²SCAN", "program": "dft", "energy_above_hull_meV_per_atom": 0, "magnetic_order": "none"}, "notes_on_the_results": {"notes": ["The bands are r²SCAN's, corrected by a fit to HSE06's own levels at 40 k-points. Near the edges the fit misses a point that is left out of it by about 3 meV, on average.", "The bands have a gap of 2.28 eV, against a gap of 1.82 eV in r²SCAN with spin–orbit coupling.", "Within 0.3 eV of their top, the valence bands have maxima at Γ (one valley) and at Γ (one valley, 0.07 eV lower).", "The highest power factor is sought among the dopings of 10¹⁷ to 10²¹ per cm³ that give the coefficient the carriers' own sign, and leave the Fermi level within 0.5 eV of the gap. At 300, 600 and 900 K it is still rising at one of those limits.", "The remaining notes are on the crystal's structure and ground state.", "Learned potentials relaxed some other structures of this formula and put them higher, and DFT didn't calculate them, so one may still be lower."]}, "run_times": {"this_property": ["r²SCAN+SOC single point with band energies, 5 runs (7 atoms, 4×4×4 k-mesh): from 10 s (bands at 15 k-points) to 33 s (bands at 159 k-points) on 16 vCPUs (Intel Xeon), summing to 83 s.", "r²SCAN+SOC single point with band energies (7 atoms, 4×4×4 k-mesh, bands at 6 k-points): 23 s on 4 vCPUs (Intel Xeon).", "Gaussian-process model of a hybrid's correction to the bands, 3 runs: 1 to 2 s each on 4 vCPUs (Intel Xeon), summing to 5 s.", "HSE06+SOC single point with band energies, 2 runs (7 atoms, 3×3×3 k-mesh, light settings): 1.9 min (bands at 15 k-points) and 2.0 min (bands at 19 k-points) on 16 vCPUs (Intel Xeon).", "BoltzTraP2, band interpolation and Boltzmann transport (7 atoms, 12 bands, 248 irreducible k-points): 14 s on 4 vCPUs (Intel Xeon).", "BoltzTraP2, band interpolation and search for valleys (7 atoms, 12 bands, 248 irreducible k-points): 10 s on 4 vCPUs (Intel Xeon).", "Together these used 89 vCPU-minutes."]}}